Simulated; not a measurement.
{"property": "adsorption energy", "adsorbate": "SiH3(NiPr2)", "adsorbate_name": "(diisopropylamino)silane", "adsorbate_formula": "C6H17NSi", "surface": "bare rutile SnO₂(110)", "series": ["Adsorption of the monoaminosilanes on bare rutile SnO₂(110), changing the amino group", "Adsorption of SiH3(NiPr2) on bare oxides, changing the oxide", "Adsorption of SiH3(NiPr2) on rutile SnO₂(110), changing how the surface is ended"], "definition": "The energy of the slab with one adsorbate, less those of the relaxed clean slab and the free adsorbate, so that a negative one means binding. It has no zero-point, thermal or spin–orbit term.", "method": "Plane-wave PAW DFT, with a dipole correction and Gaussian smearing of 0.01 eV, extrapolated to none. r²SCAN+rVV10 relaxed the slabs at a cutoff of 570 eV with the Γ point. rev-vdW-DF2, RPBE-D3, HSE06-D3 and ωB97M-V are self-consistent single points on those structures, at 510 eV (570 for ωB97M-V). D3 is the dftd3 library's, with zero damping for RPBE and Becke–Johnson damping for HSE06. The free adsorbate is in a box, at Γ, relaxed from a conformer that the learned potential OrbMol chose. The DFT code's cutoffs are the middle of a smooth edge, and its single points have its search for lower electronic states. The slab's runs have no spin, and that with the adsorbate was tested for a magnetic state.", "slab": "The slab was cut from the bulk crystal, with 4 trilayers, of which the lowest 2 are held. Its back is bare and relaxed. Its cell has 96 O and 48 Sn, and one adsorbate on one side, which is 0.78 per nm².", "search": "The learned potential PET-MAD with D3 and another learned potential proposed poses from 240 starts and 48 further moves. DFT took a few steps in 13 trials, and went on to relax 5. The search was for the whole molecule, and didn't look for its reactions, whose products may lie much lower. Starts were put in contact, so a barrier may lie between the gas and a structure here.", "known_errors": "Against 25 measured energies of small molecules on bare MgO, TiO₂ and ZnO, r²SCAN+rVV10 passed our check. It missed them by 0.12 eV on average (20% of their mean), always binding too strongly, and changes between like cases by 0.08 eV (23%). The other methods' errors in the energies were 9% in rev-vdW-DF2, 17% in RPBE-D3, 24% in HSE06-D3 and 19% in ωB97M-V. None of those adsorbates had Si, so this case counts as unchecked. In 76 adsorptions of molecules on silicon and, less often, its oxide and nitride, mostly weak ones, the mean differences from our values corrected to CCSD(T) were 8% (0.05 eV) for r²SCAN+rVV10, 10% for rev-vdW-DF2, 12% for ωB97M-V, 15% for RPBE-D3 and 17% for HSE06-D3. In 70 random cases, two searches that were at least as thorough as this one differed by over 0.05 eV in five (by up to 1.2 eV, or about 50%), and in a sixth only one of them found a minimum with the molecule whole. So a lower structure is missed in a few per cent or more. In 25 cases, 1.3 to 2 times the area moved the energy by 0.02 eV on average (1%), and 0.19 at most. In 27 cases on nine crystalline faces, a slab half as thick again moved it by 0.01 eV on average (1%) and 0.08 at most, but on rutile TiO₂(110) the thickness moved it by up to 0.3 eV (12%).", "notes": ["Binding on this face changes with the number of layers. On the bare slab, split water is bound about 0.1 eV (6%) more weakly than with five or six."], "doubts": ["Some of these results are doubtful; see the notes after them."], "adsorption_energy_eV": {"r²SCAN+rVV10": -1.51, "rev-vdW-DF2": -1.25, "RPBE-D3": -1.13, "HSE06-D3": -1.57, "ωB97M-V": -1.53}, "agreement": "The 5 functionals agree on the sign. They span 0.44 eV, or 29% of r²SCAN+rVV10's value.", "lower_product_from_another_start": {"about": "So in r²SCAN+rVV10 the whole adsorbate is at best metastable. The barrier to this wasn't calculated and may be high, and other products may lie lower.", "mesh": "This state may have a partly filled band, so it and the clean slab also had single points with a Γ-centred 3×3 mesh. Those raise its energy in r²SCAN+rVV10 by 0.89 eV (19% of the first value), and give the values here. A rise from filling a band belongs to this coverage, and would be smaller for a more dilute adsorbate.", "binding": "It is split into C6H16NSi (bonded to the surface's O) and H (bonded to the surface's O). Within the adsorbate 1 Si–H bond opened.", "energy_from_the_same_zero_eV": {"r²SCAN+rVV10": -3.82, "rev-vdW-DF2": -4.02, "RPBE-D3": -3.61, "HSE06-D3": null, "ωB97M-V": null}, "why_null": {"HSE06-D3": "It was run only on the first mesh, which is too coarse for this state.", "ωB97M-V": "This state may have a partly filled band, which a hybrid with full exchange at long range doesn't suit."}, "the_same_on_the_first_mesh_which_is_too_coarse_eV": {"r²SCAN+rVV10": -4.71, "rev-vdW-DF2": -4.91, "RPBE-D3": -4.5, "HSE06-D3": -4.7, "ωB97M-V": null}}, "log10_of_the_desorption_rate_per_s": {"about": "Only an estimate, which takes the binding energy for the barrier. Its prefactor of 1e16 per second is assumed, and could be off by two or three powers of ten. Each 0.1 eV of error in the energy is about another, and r²SCAN+rVV10 mostly binds too strongly, so the true rate is probably higher, and may lie outside the range. A reaction may come first.", "150 °C": {"r²SCAN+rVV10": -2, "range_over_the_functionals": [-3, 3]}, "300 °C": {"r²SCAN+rVV10": 3, "range_over_the_functionals": [2, 6]}}, "in_r²SCAN+rVV10": {"geometry": {"about": "A bond here is a distance within 0.4 Å of the sum of two covalent radii, or 0.3 Å with H.", "binding": "1 of its H is bonded to 1 Sn of the surface.", "bonds_to_the_surface": {"adsorbate H (which had bonds to 1 Si) to surface Sn (which had bonds to 5 O)": {"ang": [1.94], "bond_index_ICOBI": [0.28]}}, "height_of_its_lowest_C_over_the_outermost_O_ang": 1.5, "its_most_changed_bonds_free_and_adsorbed_ang": {"Si–H": [[1.495, 1.577], [1.484, 1.466], [1.485, 1.472]], "Si–N": [[1.715, 1.695]], "C–N": [[1.471, 1.484], [1.469, 1.479]]}, "largest_move_in_the_slab_but_for_H_ang": {"O": 0.13}, "shortest_distance_to_its_periodic_images_ang": 5.49}, "parts_of_the_energy_eV": {"straining_the_slab": 0.17, "straining_the_adsorbate": 0.27, "between_its_periodic_images_without_the_slab": 0.0, "joining_the_two_in_those_shapes": -1.95}, "rVV10's_term_within_the_whole_eV": -0.55, "bader_charges_e": {"net_on_the_adsorbate's_atoms": 0.23, "at_its_closest_bonds_before_and_after": {"adsorbate H (which had bonds to 1 Si)": [-0.71, -0.65], "surface Sn (which had bonds to 5 O)": [2.53, 2.49]}}, "dipole_of_the_free_adsorbate_debye": 1.41, "shift_of_the_vacuum_level_on_adsorption_eV": -1.21, "structure": {"about": "In Å, from the slab's nearest atom, with z along the outward normal.", "cell_ang": [[11.709, 0.0, 0.0], [4.018, 10.997, 0.0], [0.0, 0.0, 34.0]], "adsorbate": ["Si 0.09 -0.86 3.36", "H 0.08 -0.20 1.93", "H -0.05 -2.31 3.18", "H 1.41 -0.40 3.84", "C -0.26 2.01 4.14", "C -1.47 1.17 4.50", "C -1.81 1.35 5.98", "N -1.27 -0.27 4.19", "C -2.48 -1.11 4.33", "C -2.97 -1.69 2.99", "C -2.28 -2.21 5.36", "H 0.60 1.76 4.77", "H 0.02 1.90 3.09", "H -0.49 3.06 4.27", "H -2.32 1.51 3.89", "H -0.96 1.04 6.60", "H -2.68 0.78 6.28", "H -2.02 2.40 6.18", "H -3.27 -0.44 4.67", "H -2.24 -2.41 2.59", "H -3.17 -0.85 2.32", "H -3.91 -2.22 3.14", "H -1.95 -1.78 6.31", "H -3.21 -2.75 5.53", "H -1.52 -2.93 5.03"], "nearest_atoms_of_the_slab": ["Sn 0.00 0.00 0.00", "O -4.54 0.93 1.49", "O 1.85 -2.64 1.48", "O -2.06 0.12 0.15", "Sn -2.65 -1.81 -0.08", "O -1.93 2.75 1.49", "O -0.64 -1.96 0.08", "O 2.07 -0.07 0.11", "O -4.68 -1.71 0.18", "O 0.61 1.97 0.21", "O -0.73 -4.53 1.50", "O -3.25 -3.76 0.19", "O 0.68 4.61 1.50", "Sn 0.59 -3.64 0.30", "Sn -0.62 3.68 0.32", "Sn -3.24 1.85 0.30", "Sn -5.87 0.02 0.32", "Sn -5.27 -3.65 -0.10", "Sn -2.03 -5.47 0.33", "Sn 2.61 1.87 -0.10", "Sn 3.22 -1.80 0.30", "O -7.18 -0.90 1.49"]}}, "orbital_levels_from_the_vacuum_eV": {"about": "A thin slab's edges differ from a thick crystal's, and may be those of either face. An empty level within 1.2 eV of the vacuum is left out.", "r²SCAN+rVV10": {"clean_slab_over_the_whole_zone": {"highest_filled": -7.83, "lowest_empty": -6.4}, "free_adsorbate": {"highest_filled": -5.15}, "with_the_adsorbate_on_the_mesh": {"highest_filled": -5.85, "lowest_empty": -5.16, "shares_of_those_on_the_adsorbate": [0.94, 0.02]}}, "HSE06": {"clean_slab_over_the_whole_zone": {"highest_filled": -8.64, "lowest_empty": -6.22}, "free_adsorbate": {"highest_filled": -5.83}, "with_the_adsorbate_on_the_mesh": {"highest_filled": -6.43, "lowest_empty": -5.05, "shares_of_those_on_the_adsorbate": [0.95, 0.01]}}}, "notes_on_the_results": {"doubts": ["In the product from another start the highest filled level lies on the slab, and in HSE06 is 1.9 eV above that of the clean one, when both are counted from the vacuum on the slab's far side. That is close to the clean one's gap on the relaxations' mesh (2.4 eV), given that a transfer of charge also shifts the bands. So electrons have probably gone into the slab's conduction band. That energy may then depend more than usual on the coverage and the functional, and a self-trapped state, which could be lower, wasn't searched for."]}, "runs_below": "They are those on the slab with its adsorbate, and any that ran out of memory. The references' had like inputs, and are left out with their warnings. The first steps were stopped after six on purpose, which the DFT code can call a failure.", "run_times": ["relaxations with a learned potential, and not DFT (169 atoms): 64 s on one shared H100.", "search for poses with the learned potential PET-MAD-S 1.6.0 and D3 (169 atoms): 2,318 s on 16 vCPUs (AMD EPYC).", "r²SCAN+rVV10 first steps from several poses in the DFT code, 4 runs (169 atoms): 370 to 1,322 s each on 8 vCPUs (AMD EPYC, Intel Xeon).", "r²SCAN+rVV10 relaxation, 5 runs (169 atoms): 71 to 1,800 s each on 8 vCPUs (AMD EPYC, Intel Xeon).", "run in the DFT code that needed more memory, 5 runs: 138 to 1,253 s each on 8 vCPUs (AMD EPYC, Intel Xeon).", "r²SCAN+rVV10 single point, 4 runs (169 atoms): 130 to 486 s each on 16 vCPUs (AMD EPYC, Intel Xeon).", "rev-vdW-DF2 and RPBE single points, 2 runs (169 atoms): 109 to 171 s each on 8 vCPUs (Intel Xeon).", "HSE06 single point, 2 runs (169 atoms): 1,108 to 1,667 s each on 8 vCPUs (Intel Xeon).", "ωB97M-V single point, 2 runs (169 atoms): 1,106 to 3,160 s each on 16 vCPUs (AMD EPYC, Intel Xeon).", "rev-vdW-DF2 single point (169 atoms): 141 s on 16 vCPUs (AMD EPYC).", "RPBE single point (169 atoms): 91 s on 16 vCPUs (AMD EPYC)."]}